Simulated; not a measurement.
{"formula": "Ga4TiO8", "space_group": "C2/m", "property": "point defect", "of": {"defect": "interstitial H"}, "method": {"name": "r²SCAN supercell at one k-point, searched from several starting structures in PBEsol, corrected for its size, and set against HSE06's band edges", "program": "VASP 6.6.1, with our DFT code for the band edges and the permittivity, and pydefect 0.10.1 for the correction"}, "notes": ["Charges from +1 to −1 were calculated, in a supercell of 65 atoms whose images lie 9.5 Å apart. There, at one mean-value k-point, away from Γ, VASP relaxed eleven defect structures with PBEsol, and then, with r²SCAN, the best at each charge that the defect held. A relaxation stops, often at its first step in the second functional, once it is predicted to gain under 4 meV more in the first or 8 meV in the second, and that gain is counted. One that runs out of steps may have up to 50 meV left. The size correction (after Kumagai and Oba) uses a static permittivity of 10 to 79 by axis.", "Only its likeliest places were calculated, so a lower one may have been missed. Only the nearest neighbours are listed, so longer bonds may be left out. In such a compound of Ti, HSE06's gap may be too wide as well as too narrow, and the levels' depths err with it. The edges' error also passes into the formation energies of charged states, and of those with a shallow or localised carrier.", "The remaining notes are on the crystal's structure and ground state.", "The gap in r²SCAN is typically 20 to 30% too narrow, by our tests."], "structure": {"cell": {"a": 12.234, "b": 3.023, "c": 9.495, "beta": 124.29}, "sites": [["Ga", "4i", 0.2402, 0, 0.6362], ["Ga", "4i", 0.4642, 0, 0.2877], ["Ti", "2a", 0, 0, 0], ["O", "4i", 0.1076, 0, 0.6891], ["O", "4i", 0.1657, 0, 0.2202], ["O", "4i", 0.3547, 0, 0.5406], ["O", "4i", 0.4428, 0, 0.0794]], "relaxed_in": "r²SCAN", "starting_structure": "a calculated one from the Materials Project"}, "values": {"host_band_gap_eV": 4.26, "stable_charges": [1, 0], "further_charges_may_be_stable": true, "transition_levels": [{"charges": "+1/0", "above_valence_band_eV": 3.5, "below_conduction_band_eV": 0.76, "kind": "electron localised at the defect"}], "formation_energy_with_fermi_level_at_valence_band_top_eV": {"+1": -2.55, "0": 0.95, "-1": 5.41}, "formation_energy_with_fermi_level_in_mid_gap_eV": -0.42, "growth_for_these_energies": {"favours_the_defect": "most", "chemical_potentials_from_elements_at_0_K_eV": {"H": -0.71}, "in_equilibrium_with": ["H₂ gas at 1000 K and 1 bar"]}, "unpaired_electrons": {"+1": 0, "0": 1}, "capture_of_a_carrier": {"charge_before": 0, "captures": "hole", "zero_phonon_line_eV": 3.5, "relaxation_energy_eV": 0.75, "mean_phonon_energy_meV": 79, "huang_rhys_factor": 9.5, "classical_barrier_to_nonradiative_capture_eV": 2.53, "emission_peak_if_radiative_eV": 2.75, "emission_width_at_300_K_eV": 0.6}}, "ground_state": {"method": "r²SCAN", "program": "our DFT code", "energy_above_hull_meV_per_atom": 5, "magnetic_order": "none"}, "notes_on_the_results": {"notes": ["Aligned by the mean electrostatic potential, HSE06's valence-band top lies 0.79 eV below r²SCAN's, and its conduction-band bottom 0.51 eV above r²SCAN's, whose gap is 2.97 eV with the supercell's settings. Unless it is said below, a deep level stays put while those edges move, so its depth changes by that edge's shift.", "At the level (+1/0) the electron is localised on a single Ti (one with 6 O neighbours). Its energy is taken from the orbital that it fills, in the distorted cell with that orbital empty, since r²SCAN would spread it out, and moves with the conduction-band bottom from r²SCAN to HSE06. It isn't known whether the defect can turn negative, since no starting structure put a second electron into the first one's distortion.", "At a charge of +1, it has 1 O at 0.99 Å. At a charge of 0 the defect has the localised electron. 64% of its orbital is on one Ti, with 23% in all on two more Ti nearby. The first Ti's 6 bonds to O, of 1.92 to 2.00 Å, lengthen by between 0.02 and 0.07 Å.", "At a charge of −1 it or the atoms near it can rearrange, but the best such structure that was found misses being stable by 0.20 eV where it comes nearest: it has 1 Ga at 1.52 Å, and one Ga atom has moved 1.4 Å towards it.", "At a charge of 0 the defect can capture a hole from the valence-band top, which frees 3.50 eV. The atoms then move, by 1.1 amu^½ Å in mass-weighted distance, and give 0.75 eV to phonons, so the emission peaks at 2.75 eV. Of that relaxation, 0.35 eV is the correction for the cell's size, mostly for the ions' polarisation beyond it. The motion and its forces are only those within the cell. By the forces that set off that motion, the phonons' mean energy is 79 meV, and so the Huang–Rhys factor is 9.5. That makes the band 0.57 eV wide at half its height in the cold, and 0.60 eV at 300 K. The two states' parabolas cross 2.5 eV up, which is the classical barrier to capture without light. Any error in HSE06's gap passes into these energies. Stiff modes rule the phonons' mean energy, so the Huang–Rhys factor is a lower bound. The hole is taken from its band's edge, though by this method it first traps itself in this crystal, by 0.85 eV, which would lower the zero-phonon line by as much. In our tests in GaN, this method's emission peaks were 0.15 to 0.9 eV too low.", "By this method an electron also traps itself in the perfect crystal, by 0.54 eV, so no more than the rest of its depth binds it to the defect.", "H₂ is taken as no richer than at 1000 K and 1 bar, and all else is at 0 K. Steam and hydrogen's other gaseous compounds are counted only as solids at 0 K, so in a crystal that hydrogen reduces easily the true formation energy is higher. With the Fermi level less than 2.55 eV above the valence-band top its energy is below zero, so it would form until it had pushed the Fermi level back."], "on_the_method": {"known_error": "This sort of defect wasn't checked systematically, but donors' levels deeper than 0.1 eV were 0.4 eV from measured ones on average, and anion vacancies' 0.6 eV; formation energies were 0.5 eV off for Schottky and Frenkel pairs, nearly all in halides, and a like calculation of neutral oxygen vacancies was 0.8 eV off."}}, "run_times": {"this_property": ["Our DFT code, r²SCAN single point (13 atoms, 81 k-points): 9 s on 4 vCPUs (AMD EPYC).", "Our DFT code, HSE06 single point with band energies (13 atoms, 81 k-points, bands at 1 k-point): 51 s on 16 vCPUs (AMD EPYC).", "Our DFT code, r²SCAN single point with band energies (13 atoms, 135 k-points, bands at 4 k-points): 10 s on 4 vCPUs (AMD EPYC).", "Our DFT code, r²SCAN DFPT Γ-point phonons, permittivity and Born charges with their ground state (13 atoms, 81 k-points, further k-points of its own for the field's response): 31 s on 16 vCPUs (AMD EPYC).", "Our DFT code, r²SCAN DFPT Γ-point phonons with their ground state (13 atoms, 240 k-points): 30 s on 16 vCPUs (AMD EPYC).", "pydefect, finite-size charge corrections, 17 runs: 2 to 5 s each on 4 vCPUs (AMD EPYC), summing to 54 s.", "Its runs, timed or not, include those on the perfect crystal, and any on an element, but not those behind its hull of competing phases."]}}